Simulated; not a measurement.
{"series": "Films of CaSi2 (space group R-3m) with diffuse faces", "what_changes": "the face and the current's direction", "about": "These values are gathered from the members' own records, and the series may have further members that aren't given here. A pair of members is compared in the methods that have both. The methods disagree on it if two put it in opposite orders, each by more than any stated margin, and it's otherwise too close to tell if one is within that margin. Signs are counted likewise. A percentage is null where the mean size is within the margin. Agreement between methods doesn't show that they're right.", "quantities": [{"quantity": "the resistivity at 10 nm and 295 K, in µΩ cm", "methods_and_checks": ["Plane-wave PAW DFT, on perfect crystals, each at its functional's own 0 K lattice. Each film or square line is a flawless single crystal at 295 K, with the bulk's bands, and with walls that are assumed to scatter every electron diffusely. Grain boundaries, liners, surface states and confinement are left out, so the narrowest widths only show that model's limit. It's solved in the relaxation-time approximation, in which each state takes the transport time of the nearest patch of the Fermi surface in the bulk's full Boltzmann solution for scattering by phonons. A mean is over 192 evenly spread orientations, as for long grains in series. This model passed its lab check on elemental metals' films. With diffuse faces the main method differed from 16 measured rises in resistivity of thin single-crystal films, of 6 elemental metals and nearly all from one laboratory, by 39% on average (12 too low), where our limit for passing is 50%, and gave about half of the one magnet's. It differed from 12 less certain values by a factor of 1.5 on average. An earlier study of this model missed a stricter limit on more films. Lines are unchecked. No compound has a firm check. The indices count a conventional cell whose a, b and c are 3.87, 3.87 and 30.32 Å."], "members": [{"member": "(0001), with the current along [11-20]", "r²SCAN": 35.9, "PBEsol": 26.4, "RPBE": 38.8}, {"member": "(0001), with the current at right angles to [11-20]", "r²SCAN": 35.9, "PBEsol": 26.4, "RPBE": 38.8}, {"member": "(10-10), with the current along [-12-10]", "r²SCAN": 47.6, "PBEsol": 36.1, "RPBE": 50.5}, {"member": "(10-10), with the current at right angles to [-12-10]", "r²SCAN": 44.4, "PBEsol": 39.7, "RPBE": 42.9}, {"member": "(11-20), with the current along [1-100]", "r²SCAN": 45.6, "PBEsol": 36.4, "RPBE": 48.8}, {"member": "(11-20), with the current at right angles to [1-100]", "r²SCAN": 42.5, "PBEsol": 39.6, "RPBE": 41.9}, {"member": "(10-11), with the current along [-12-10]", "r²SCAN": 48.1, "PBEsol": 36.6, "RPBE": 51.1}, {"member": "(10-11), with the current at right angles to [-12-10]", "r²SCAN": 51.7, "PBEsol": 46.2, "RPBE": 50.8}], "agreement": {"margin": 0.5, "all methods": {"on_each_member's_sign": {"agree": 8, "disagree": 0}, "on_each_pair's_order": {"agree": 15, "disagree": 6, "too_close_to_tell": 7}}, "PBEsol against r²SCAN": {"on_each_member's_sign": {"agree": 8, "disagree": 0}, "on_each_pair's_order": {"agree": 17, "disagree": 6, "too_close_to_tell": 5}, "mean_difference": -8.04, "mean_absolute_difference_as_percent_of_the_mean_size": 18.3, "mean_absolute_difference_in_changes_between_members_as_percent_of_their_mean_size": 56.6}, "RPBE against r²SCAN": {"on_each_member's_sign": {"agree": 8, "disagree": 0}, "on_each_pair's_order": {"agree": 24, "disagree": 0, "too_close_to_tell": 4}, "mean_difference": 1.49, "mean_absolute_difference_as_percent_of_the_mean_size": 5.1, "mean_absolute_difference_in_changes_between_members_as_percent_of_their_mean_size": 33.4}}}]}